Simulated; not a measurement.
{"formula": "RbMoO3(IO3)", "space_group": "Pna2_1", "property": "point defect", "of": {"defect": "Rb vacancy"}, "method": {"name": "r²SCAN supercell at one k-point, searched from several starting structures in PBEsol, corrected for its size, and set against HSE06's band edges", "program": "VASP 6.6.1, with our DFT code for the band edges and the permittivity, and pydefect 0.10.1 for the correction"}, "notes": ["Charges from +3 to −1 were calculated, in a supercell of 72 atoms whose images lie 10.7 Å apart. There, at one mean-value k-point, away from Γ, VASP relaxed 13 defect structures with PBEsol, and then, with r²SCAN, the best at each charge that the defect held. A relaxation stops, often at its first step in the second functional, once it is predicted to gain under 4 meV more in the first or 8 meV in the second, and that gain is counted. One that runs out of steps may have up to 50 meV left. The size correction (after Kumagai and Oba) uses a static permittivity of 9 to 22 by axis.", "Only the nearest neighbours are listed, so longer bonds may be left out.", "The remaining notes are on the crystal's structure and ground state.", "The gap in r²SCAN is typically 20 to 30% too narrow, by our tests."], "caution": "Some of these results are doubtful; see the notes after them.", "structure": {"cell": {"a": 7.744, "b": 10.315, "c": 7.38}, "sites": [["Rb", "4a", 0.0198, 0.1193, 0], ["Mo", "4a", 0.0073, 0.4697, 0.2326], ["I", "4a", 0.2219, 0.7407, 0.0678], ["O", "4a", 0.0611, 0.5183, 0.9744], ["O", "4a", 0.0717, 0.1556, 0.5623], ["O", "4a", 0.1319, 0.6516, 0.6687], ["O", "4a", 0.1359, 0.6596, 0.2705], ["O", "4a", 0.2016, 0.3916, 0.2653], ["O", "4a", 0.2193, 0.39, 0.684]], "relaxed_in": "r²SCAN", "starting_structure": "a measured one from the Crystallography Open Database"}, "values": {"stable_charges": null, "transition_levels": null, "formation_energy_with_fermi_level_at_valence_band_top_eV": null, "formation_energy_with_fermi_level_in_mid_gap_eV": null}, "ground_state": {"method": "r²SCAN", "program": "our DFT code", "energy_above_hull_meV_per_atom": 0, "magnetic_order": "none"}, "notes_on_the_results": {"notes": ["The band edges are HSE06's, by our DFT code, 3.8 eV apart. Aligned by the mean electrostatic potential, HSE06's valence-band top lies 0.61 eV below r²SCAN's, and its conduction-band bottom 0.32 eV above r²SCAN's, whose gap is 2.83 eV with the supercell's settings. These values leave out spin–orbit coupling, which hardly changes the ground state's gap. Unless it is said below, a deep level stays put while those edges move, so its depth changes by that edge's shift.", "The defect's levels aren't settled, since at a charge of +3 the whole cell rearranged. Started from the same rearrangement, the perfect supercell gains nothing that matters in PBEsol, so the rearrangement is the defect's own, and reaches too far for this cell.", "The study goes on without counting those runs of the defect, so none of the numbers below is settled. That leaves no calculated state at a charge of +3, though one there may be stable. It may lie far lower, so any formation energy below may be far too high, and any charge beyond those that were calculated is a guess. As the Fermi level rises through the gap, the defect's charge goes from +2 to −1. (+2/−1) lies 1.13 eV above the valence-band top and 2.63 eV below the conduction-band bottom. It takes more than one electron at once (negative U), and there the charge +1 lies 0.88 eV higher and 0 lies 0.25 eV higher with its hole self-trapped (and its self-interaction taken out). A missing state could only deepen the acceptor level.", "At a charge of −1, its 9 nearest O (at first 2.92 to 3.39 Å away) move about 0.05 Å outwards. At a charge of +2, with one unpaired electron and 95% of the atoms' spin on two O, one O atom nearby moves 1.5 Å, and then has 1 O at 1.32 Å, while one other O atom moves 1.1 Å.", "Formation energy, not settled: 0.94 eV with the Fermi level in mid-gap (−0.57 eV at the valence-band top and −0.94 eV at the conduction-band bottom), with a chemical potential, counted from the element at 0 K, of −3.90 eV for Rb, in equilibrium with I₂ gas at 1000 K and 1 bar, solid Rb₂Mo₃O₁₀ from the Materials Project and solid RbIO₃ from the Materials Project. By these energies the crystal can't form from I₂ and O₂ at 1000 K and 1 bar (−1.06 eV for I and −1.10 eV for O), so the growth that needs the least of those gases is taken, whether or not it is the best. Where the energy is below zero, the defect would form until it had moved the Fermi level.", "At a charge of 0 the defect can capture an electron from the conduction-band bottom, which frees 2.87 eV. Its luminescence isn't settled, since its levels aren't, so these numbers are only for information. The atoms then move, by 4.2 amu^½ Å in mass-weighted distance, and give 1.28 eV to phonons, so the emission peaks at 1.59 eV. Of that relaxation, 0.34 eV is the correction for the cell's size, mostly for the ions' polarisation beyond it. The motion and its forces are only those within the cell. By the forces that set off that motion, the phonons' mean energy is 51 meV, and so the Huang–Rhys factor is 25. That makes the band 0.60 eV wide at half its height in the cold, and 0.69 eV at 300 K. The two states' parabolas cross 0.50 eV up, which is the classical barrier to capture without light. Any error in HSE06's gap passes into these energies. This capture is at the level (0/−1), 0.88 eV above the valence-band top and 2.87 eV below the conduction-band bottom. That isn't among the levels above, since the state at a charge of 0 misses being stable by 0.25 eV where it comes nearest. In that state the hole traps itself. It is shared by two O, which close from 2.72 to 2.45 Å and hold 61% and 26% of its orbital. Another bond of 2.50 Å, between one I and one O, shortens by 0.19 Å.", "At a charge of +3 and −1 at least one starting structure didn't settle, or rearranged the whole cell, and is left out.", "These further numbers aren't settled. A state at a charge of +3 isn't counted, since the whole cell rearranged. If it is counted, then by r²SCAN's own states, at +3, +2, +1, 0 and −1, without the trapped one, (+3/−1) lies 1.24 eV above the valence-band top."], "on_the_method": {"known_error": "This sort of defect wasn't checked systematically, but donors' levels deeper than 0.1 eV were 0.4 eV from measured ones on average, and anion vacancies' 0.6 eV; formation energies were 0.5 eV off for Schottky and Frenkel pairs, nearly all in halides, and a like calculation of neutral oxygen vacancies was 0.8 eV off."}}, "run_times": {"this_property": ["Our DFT code, r²SCAN single point (36 atoms, 3×3×3 k-mesh): 49 s on 4 vCPUs (Intel Xeon).", "Our DFT code, HSE06 single point with band energies (36 atoms, 3×3×3 k-mesh, bands at 2 k-points): 3.5 min on 32 vCPUs (Intel Xeon).", "Our DFT code, r²SCAN single point with band energies (36 atoms, 32 k-points, bands at 4 k-points): 21 s on 16 vCPUs (Intel Xeon).", "Our DFT code, r²SCAN DFPT Γ-point phonons, permittivity and Born charges with their ground state (36 atoms, 36 k-points, further k-points of its own for the field's response): 7.3 min on 16 vCPUs (Intel Xeon).", "pydefect, finite-size charge corrections, 23 runs: 2 to 4 s each on 4 vCPUs (Intel Xeon), summing to 51 s.", "Its runs, timed or not, include those on the perfect crystal, and any on an element, but not those behind its hull of competing phases."]}}